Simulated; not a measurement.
{"conductor": "Pt (fcc)", "space_group": "Fm-3m (225)", "shape": "a free-standing (111) film", "atoms_in_the_bare_cut's_repeat": "Pt4", "nominal_thickness_nm_at_PBEsol's_lattice": 0.9, "series": ["The (111) films of Pt (fcc)"], "about": "The ballistic conductance counts the channels that are open along the current, with the atoms at rest. It's the most that this perfect periodic structure could pass, with ideal contacts, and isn't a resistivity: a real line conducts far less once it's longer than a mean free path, and roughness can scatter its surface's states most.", "method": "Plane-wave PAW DFT in VASP, in PBEsol, r²SCAN, RPBE and PBEsol+SOC, at 450 eV, with the datasets Pt, about 15 Å of vacuum and no dipole correction. The structure is PBEsol's, and in r²SCAN and RPBE it's scaled evenly to that method's own bulk volume, without being relaxed again. PBEsol+SOC adds spin–orbit coupling to PBEsol's converged potential, without further self-consistency. The self-consistent run, which gives the work function, has a Gaussian smearing of 0.06 eV, and k-points that span 60 Å or more. In its fixed potential we took the bands and their slopes at 774 k-points in PBEsol, on a mesh that is 2 times as fine near the Fermi level. Our own script then continued each level linearly across its cell of that mesh, found the chemical potential at 300 K, and averaged the number of open channels over the electrons' energies. The bulk's values are calculated likewise, along the same direction. The nominal thickness is that of a layer that holds the conductor's atoms at the bulk's mean volume for an atom. The excess energy is at 0 K, over as much of the bulk crystal as its atoms make. 1 fΩ m² is 10⁻¹⁵ Ω m², and one quantum is 77.5 µS.", "structure_found_by": "It's a flat cut through the crystal. It keeps PBEsol's bulk lattice along its plane, in the shortest repeat. PBEsol relaxed all its atoms, both as cut and from a shaken start with no symmetry. The shaken one ended no lower, to within 4 meV, so PBEsol then relaxed the other. Longer repeats and other packings weren't searched, so it needn't be the lowest form, and a real film might reconstruct or break up. PBEsol's relaxation has 0.1 eV of smearing, and k-points that span 40 Å or more. With those it also tried a start with parallel moments and one with mixed signs. No moment of 0.1 μB stayed that lowers the cell by 3 meV, so the final runs start with no spin.", "tests": "Our sums gave free electrons' exact conductance within 1% in one, two and three dimensions, but they can miscount at a node or a small gap, usually upwards, unless the mesh there is very fine. Several metals' bulk conductances are within about 1% of those that a second code, our DFT code, gave by another method, and CoSi's and CuAl2's within 3%. A finer mesh moved most tested bulks' by at most about 1%. In seven films, of Cu, Ru, Mo, NiAl, MoP, CoSi and NbAs, a cutoff of 600 eV, 5 Å more vacuum, denser k-points or a finer mesh for the bands moved r²SCAN's conductance by at most 1.1%, its excess energy by 0.4% and its work function by 0.03 eV (0.7%). ", "lab_check": "The conductance hasn't been checked against measurements. The work functions missed our check, on 24 clean faces of ten elements, in films of 1.5 nm or more, against Derry, Kern and Worth's recommended values (as arXiv:1902.07811 quotes them). On average r²SCAN's were 0.28 eV (5.9%) off, PBEsol's 0.20 eV (4.2%) and RPBE's 0.41 eV (8.7%), mostly too low, where our mark was 5%. Their changes between faces were 38 to 43% off, against a mark of 35%, though about 89% had the right sign.", "results": {"PBEsol": {"ballistic_conductance_along": {"[10-1]": {"in_quanta_of_2e2_over_h_per_nm_of_width": 22.4, "per_area_of_the_cross_section_per_fOhm_m2": 1.92, "the_bulk's_per_fOhm_m2": 2.14, "over_the_bulk's": 0.897, "quanta_with_the_chemical_potential_shifted_by_eV": {"-0.2": 21.3, "-0.1": 21.7, "+0.1": 18.5, "+0.2": 17.3}, "conductivity_over_the_bulk's_if_all_states_had_one_lifetime": 0.744}, "[1-21]": {"in_quanta_of_2e2_over_h_per_nm_of_width": 21.7, "per_area_of_the_cross_section_per_fOhm_m2": 1.86, "the_bulk's_per_fOhm_m2": 2.17, "over_the_bulk's": 0.859, "quanta_with_the_chemical_potential_shifted_by_eV": {"-0.2": 20.5, "-0.1": 20.8, "+0.1": 17.7, "+0.2": 16.3}, "conductivity_over_the_bulk's_if_all_states_had_one_lifetime": 0.744}}, "density_of_states_at_the_chemical_potential_per_eV_and_atom_of_the_conductor": 2.26, "the_bulk's_density_of_states": 2.0, "work_function_eV": 5.83, "excess_energy_eV_per_atom": 0.377, "excess_energy_per_nominal_surface_J_m2": 1.82}, "r²SCAN": {"lengths_scaled_by": 1.0068, "ballistic_conductance_along": {"[10-1]": {"in_quanta_of_2e2_over_h_per_nm_of_width": 21.9, "per_area_of_the_cross_section_per_fOhm_m2": 1.86, "the_bulk's_per_fOhm_m2": 2.03, "over_the_bulk's": 0.915, "quanta_with_the_chemical_potential_shifted_by_eV": {"-0.2": 20.4, "-0.1": 21.1, "+0.1": 17.8, "+0.2": 17.0}, "conductivity_over_the_bulk's_if_all_states_had_one_lifetime": 0.761}, "[1-21]": {"in_quanta_of_2e2_over_h_per_nm_of_width": 21.1, "per_area_of_the_cross_section_per_fOhm_m2": 1.8, "the_bulk's_per_fOhm_m2": 2.06, "over_the_bulk's": 0.873, "quanta_with_the_chemical_potential_shifted_by_eV": {"-0.2": 19.6, "-0.1": 20.1, "+0.1": 16.9, "+0.2": 16.0}, "conductivity_over_the_bulk's_if_all_states_had_one_lifetime": 0.761}}, "density_of_states_at_the_chemical_potential_per_eV_and_atom_of_the_conductor": 2.28, "the_bulk's_density_of_states": 1.97, "work_function_eV": 5.76, "excess_energy_eV_per_atom": 0.349, "excess_energy_per_nominal_surface_J_m2": 1.66}, "RPBE": {"lengths_scaled_by": 1.0189, "ballistic_conductance_along": {"[10-1]": {"in_quanta_of_2e2_over_h_per_nm_of_width": 21.6, "per_area_of_the_cross_section_per_fOhm_m2": 1.81, "the_bulk's_per_fOhm_m2": 2.01, "over_the_bulk's": 0.902, "quanta_with_the_chemical_potential_shifted_by_eV": {"-0.2": 20.9, "-0.1": 21.1, "+0.1": 17.7, "+0.2": 16.7}, "conductivity_over_the_bulk's_if_all_states_had_one_lifetime": 0.748}, "[1-21]": {"in_quanta_of_2e2_over_h_per_nm_of_width": 20.9, "per_area_of_the_cross_section_per_fOhm_m2": 1.76, "the_bulk's_per_fOhm_m2": 2.04, "over_the_bulk's": 0.86, "quanta_with_the_chemical_potential_shifted_by_eV": {"-0.2": 20.0, "-0.1": 20.2, "+0.1": 16.8, "+0.2": 15.7}, "conductivity_over_the_bulk's_if_all_states_had_one_lifetime": 0.748}}, "density_of_states_at_the_chemical_potential_per_eV_and_atom_of_the_conductor": 2.52, "the_bulk's_density_of_states": 2.21, "work_function_eV": 5.54, "excess_energy_eV_per_atom": 0.271, "excess_energy_per_nominal_surface_J_m2": 1.26}, "PBEsol+SOC": {"ballistic_conductance_along": {"[10-1]": {"in_quanta_of_2e2_over_h_per_nm_of_width": 19.8, "per_area_of_the_cross_section_per_fOhm_m2": 1.69, "the_bulk's_per_fOhm_m2": 1.76, "over_the_bulk's": 0.961, "quanta_with_the_chemical_potential_shifted_by_eV": {"-0.2": 18.7, "-0.1": 19.4, "+0.1": 16.3, "+0.2": 16.1}, "conductivity_over_the_bulk's_if_all_states_had_one_lifetime": 0.844}, "[1-21]": {"in_quanta_of_2e2_over_h_per_nm_of_width": 19.1, "per_area_of_the_cross_section_per_fOhm_m2": 1.64, "the_bulk's_per_fOhm_m2": 1.77, "over_the_bulk's": 0.922, "quanta_with_the_chemical_potential_shifted_by_eV": {"-0.2": 17.9, "-0.1": 18.5, "+0.1": 15.7, "+0.2": 15.4}, "conductivity_over_the_bulk's_if_all_states_had_one_lifetime": 0.844}}, "density_of_states_at_the_chemical_potential_per_eV_and_atom_of_the_conductor": 2.1, "the_bulk's_density_of_states": 1.74}}, "agreement_on_the_conductance_per_area": {"[10-1]": {"range_across_methods_as_percent_of_their_mean": 12, "it_is": "below the bulk's in every method"}, "[1-21]": {"range_across_methods_as_percent_of_their_mean": 13, "it_is": "below the bulk's in every method"}}, "inside_the_film": {"about": "In PBEsol. The shares of the conductance along [10-1] weigh each state by its projections on the atoms' spheres, which favour d orbitals.", "layers": 4, "spacings_of_the_top_layers_in_the_bulk_and_here_A": [[2.262, 2.265], [2.262, 2.239], [2.262, 2.265]], "percent_of_the_conductance_by_layer_from_the_top": [["Pt", 23.6], ["Pt", 26.4], ["Pt", 26.4], ["Pt", 23.6]]}, "structure_in_PBEsol": {"repeat_A": [[2.7698, 0.0, 0.0], [1.3849, 2.3988, 0.0]], "currents'_directions": {"[10-1]": [1.0, 0.0, 0.0], "[1-21]": [0.0, -1.0, 0.0]}, "atoms_A": [["Pt", 0.0, 0.0, 7.516], ["Pt", 2.77, 1.599, 9.781], ["Pt", 1.385, 0.8, 12.019], ["Pt", 0.0, 0.0, 14.284]]}, "run_times": ["PBEsol relaxation of a bulk crystal, in VASP, 2 runs (1 atoms): 8 to 11 s each on 16 vCPUs (AMD EPYC).", "PBEsol bands of a bulk crystal, in VASP (1 atoms): 111 s on 16 vCPUs (AMD EPYC).", "r²SCAN relaxation of a bulk crystal, in VASP, 2 runs (1 atoms): 14 to 28 s each on 16 vCPUs (AMD EPYC).", "r²SCAN bands of a bulk crystal, in VASP (1 atoms): 319 s on 16 vCPUs (AMD EPYC).", "RPBE relaxation of a bulk crystal, in VASP, 2 runs (1 atoms): 6 to 22 s each on 16 vCPUs (AMD EPYC).", "RPBE bands of a bulk crystal, in VASP (1 atoms): 39 s on 16 vCPUs (AMD EPYC).", "PBEsol bands with spin–orbit coupling of a bulk crystal, in VASP (1 atoms): 564 s on 16 vCPUs (AMD EPYC).", "PBEsol relaxation of a film, in VASP, 3 runs (4 atoms): 24 to 85 s each on 16 vCPUs (AMD EPYC).", "PBEsol single point of a film, in VASP, 2 runs (4 atoms): 45 to 53 s each on 16 vCPUs (AMD EPYC, Intel Xeon).", "PBEsol bands of a film, in VASP (4 atoms): 264 s on 16 vCPUs (AMD EPYC).", "PBEsol single point of a bulk crystal, in VASP (1 atoms): 41 s on 16 vCPUs (AMD EPYC).", "r²SCAN bands of a film, in VASP (4 atoms): 777 s on 16 vCPUs (AMD EPYC).", "r²SCAN single point of a bulk crystal, in VASP (1 atoms): 48 s on 16 vCPUs (AMD EPYC).", "RPBE bands of a film, in VASP (4 atoms): 412 s on 16 vCPUs (AMD EPYC).", "RPBE single point of a bulk crystal, in VASP (1 atoms): 27 s on 16 vCPUs (Intel Xeon).", "PBEsol bands with spin–orbit coupling of a film, in VASP (4 atoms): 868 s on 16 vCPUs (AMD EPYC)."]}